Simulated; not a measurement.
{"formula": "BaSe3", "space_group": "P-42_1m", "property": "relaxed structure and formation energy", "method": {"name": "r²SCAN+rVV10", "program": "dft", "known_error": "On compounds with a large volume per atom in our tests, it missed measured formation enthalpies by 0.06 eV per atom and volumes by 1.7% on average. Its competing phases and elements may have used one too. Put on one zero, their energies agreed within 0.13 meV per atom in nine of ten, but about one magnetic run in fifty ended in another state."}, "notes": ["A learned potential took the relaxation's first steps, and DFT finished it. No distortion of lower symmetry was looked for, except any that an order of spins or orbitals brings, so the crystal may be unstable against one.", "The hull is built from a list of measured and predicted phases of these elements, in the same method. Most of those were relaxed by a learned potential and then loosely by DFT, which in a few left the potential's cell as it was.", "A label such as Se1 counts that element's sites, in the structure's order.", "The formation energy is relative to bcc Ba and trigonal Se.", "The gap in r²SCAN+rVV10 is typically 20 to 30% too narrow, by our tests."], "structure": {"cell": {"a": 7.297, "c": 4.233}, "sites": [["Ba", "2a", 0, 0, 0], ["Se", "2c", 0, 0.5, 0.1713], ["Se", "4e", 0.1917, 0.6917, 0.4848]], "relaxed_in": "r²SCAN+rVV10", "before_relaxation": {"source": "a measured one from the Crystallography Open Database", "space_group": "P-42_1m", "cell": {"a": 7.28, "c": 4.25}, "sites": [["Ba", "2a", 0, 0, 0], ["Se", "2c", 0, 0.5, 0.175], ["Se", "4e", 0.189, 0.689, 0.485]]}}, "values": {"formation_energy_eV_per_atom": -1.266, "energy_above_hull_meV_per_atom": 0, "cohesive_energy_eV_per_atom": 3.85, "band_gap_eV": 1.32, "gap_is_direct": false, "least_direct_gap_eV": 1.39, "density_g_per_cm3": 5.51, "volume_Å3_per_atom": 28.17, "magnetic_order": "none", "dimensions_of_bonding": 3, "is_polar": false, "nearest_neighbours_Å": {"Se–Se": 2.38, "Ba–Se": 3.35}, "neighbours": {"Ba": "12 Se (4 at 3.35, 4 at 3.43 and 4 at 3.72 Å)", "Se1": "2 Se at 2.38 Å (112° apart) and 4 Ba at 3.72 Å", "Se2": "1 Se at 2.38 Å and 4 Ba (2 at 3.35 and 2 at 3.43 Å)"}, "lowest_mixture_of_other_formulas": [{"formula": "BaSe2", "space_group": "C2/c", "share_of_atoms": 0.75, "formation_energy_eV_per_atom": -1.632, "structure_is_from": "the Materials Project"}, {"formula": "Se", "share_of_atoms": 0.25}], "energy_above_that_mixture_meV_per_atom": -43}, "measured": ["Measured at an unlisted temperature: a = 7.280 Å and c = 4.250 Å (Zeitschrift für Naturforschung B 36, 14, 1981; COD 7221478). The relaxed volume is 0.1% larger. In the measured cell, the relaxed fractional coordinates put every atom within 0.03 Å of its measured place.", "Measured: band gap 1.6 eV (powder, optical absorption edge).", "Measured: density 5.52 g/cm³ (BaS3 type, X-ray powder diffraction).", "Measured: smallest direct gap 1.7 eV (powder, optical absorption edge).", "Measured: volume 28.15 Å³/atom (diffraction)."], "notes_on_the_results": {"notes": ["Through its 12 Se, Ba shares faces with 6 Ba, and corners with 12 Ba.", "Learned potentials relaxed some other structures of this formula and put them higher, and DFT didn't calculate them, so one may still be lower. The nearest are in space groups P2_12_12 and P4/mbm, and are estimated to lie about 40 and 95 meV per atom higher.", "The relaxed crystal is itself among the listed phases, one from the Materials Project, and the Materials Project or the COD lists a sample in its space group.", "No moments survive from a start with parallel spins.", "The band gap is indirect, from Γ to a point near k = (0, 0, 0.14). At their nearest, the two edges' k-points lie 0.21 Å⁻¹ apart. The least direct gap lies at Γ. Here k is in the reciprocal axes of the conventional cell."]}, "run_times": {"relaxation_and_ground_state": ["r²SCAN+rVV10 single point, 2 runs (8 atoms): 9 s (54 k-points, spin-polarised) and 10 s (160 k-points) on 4 vCPUs (AMD EPYC 9R45).", "r²SCAN+rVV10 relaxation (8 atoms, 54 k-points, 7 steps): 24 s on 4 vCPUs (Intel Xeon Platinum 8488C).", "r²SCAN+rVV10 single point with band energies, 4 runs (8 atoms, 48 k-points): from 8 s to 29 s (both of those: bands at 6 k-points) on 4 vCPUs, summing to 64 s.", "Together these used 7.1 vCPU-minutes."]}}